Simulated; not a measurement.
{"formula": "C11H19Cl2NO3RuS2", "space_group": "P-1", "property": "effective masses", "method": {"name": "r²SCAN+rVV10 without spin–orbit coupling or phonons, as the bare bands' conductivity masses, averaged over each edge's carriers at 300 K", "program": "The DFT code and BoltzTraP2 26.3.1"}, "notes": ["A carrier's mass is the harmonic mean over directions.", "The distance to the next band is the least at one k-point, among the states within 0.1 eV of the edge.", "A density-of-states mass gives the effective density of states at 300 K, and can lie under the conductivity mass where a band isn't parabolic.", "Values are capped at 50 mₑ. A heavier mass is only rough, and the interpolation's noise can make it far too light.", "Coordinates of k are in the reciprocal axes of the conventional cell."], "caution": "Some of these results are doubtful; see the notes after them.", "values": {"electron_mass_mₑ": 11, "electron_masses_by_direction_mₑ": {"at 3° from a": 6.8, "at 4° from the normal to the ac plane": 7.9, "normal to the ab plane": "over 50"}, "electron_density_of_states_mass_mₑ": 6.7, "effective_density_of_conduction_states_at_300_K_per_cm3": 4.3e+20, "conduction_bottom_at": "zone-boundary point k = (0.5, 0.5, 0)", "distance_to_the_next_conduction_band_eV": 0.06, "hole_mass_mₑ": 26, "hole_masses_by_direction_mₑ": {"along b": 10, "at 9° from [10−1]": "over 50", "at 29° from the normal to the bc plane": "over 50"}, "hole_density_of_states_mass_mₑ": 15, "effective_density_of_valence_states_at_300_K_per_cm3": 1.4e+21, "valence_top_at": "near k = (0.22, 0, −0.23)", "distance_to_the_next_valence_band_eV": 0.0}, "structure": {"cell": {"a": 8, "b": 8.135, "c": 14.222, "alpha": 84.23, "beta": 80.31, "gamma": 64.07}, "sites": [["N", "2i", 0.1237, 0.1786, 0.1069], ["H", "2i", 0.0677, 0.3054, 0.6202], ["H", "2i", 0.0806, 0.1342, 0.8438], ["H", "2i", 0.0821, 0.6694, 0.5402], ["H", "2i", 0.1015, 0.5716, 0.8942], ["H", "2i", 0.1234, 0.6252, 0.2837], ["H", "2i", 0.1386, 0.5865, 0.0645], ["H", "2i", 0.1485, 0.496, 0.3942], ["H", "2i", 0.1825, 0.9171, 0.4652], ["H", "2i", 0.2526, 0.6605, 0.6101], ["H", "2i", 0.2696, 0.4526, 0.5652], ["H", "2i", 0.3274, 0.8826, 0.9261], ["H", "2i", 0.3569, 0.048, 0.5966], ["H", "2i", 0.359, 0.789, 0.3722], ["H", "2i", 0.3828, 0.0944, 0.7128], ["H", "2i", 0.4266, 0.8311, 0.4791], ["H", "2i", 0.3923, 0.3693, 0.8737], ["H", "2i", 0.3992, 0.8748, 0.6909], ["H", "2i", 0.4171, 0.2893, 0.9961], ["H", "2i", 0.4286, 0.6266, 0.069], ["Ru", "2i", 0.1876, 0.1749, 0.2458], ["C", "2i", 0.0104, 0.6891, 0.937], ["C", "2i", 0.0298, 0.7, 0.0314], ["C", "2i", 0.0513, 0.5795, 0.3448], ["C", "2i", 0.0923, 0.1462, 0.9174], ["C", "2i", 0.1763, 0.5886, 0.5915], ["C", "2i", 0.2289, 0.0055, 0.9633], ["C", "2i", 0.2412, 0.0254, 0.0575], ["C", "2i", 0.324, 0.8836, 0.4291], ["C", "2i", 0.3815, 0.8867, 0.1115], ["C", "2i", 0.4257, 0.9903, 0.6598], ["C", "2i", 0.49, 0.2971, 0.9246], ["O", "2i", 0.173, 0.4402, 0.7642], ["O", "2i", 0.2801, 0.215, 0.4585], ["O", "2i", 0.3886, 0.9273, 0.1925], ["S", "2i", 0.038, 0.5599, 0.6991], ["S", "2i", 0.3279, 0.0923, 0.3773], ["Cl", "2i", 0.0095, 0.9772, 0.7017], ["Cl", "2i", 0.378, 0.332, 0.1778]], "relaxed_in": "r²SCAN+rVV10", "starting_structure": "a measured one from the Crystallography Open Database"}, "ground_state": {"method": "r²SCAN+rVV10", "program": "dft", "energy_above_hull_meV_per_atom": 217, "magnetic_order": "none"}, "notes_on_the_results": {"notes": ["Electrons, whose edge lies at the zone-boundary point k = (0.5, 0.5, 0): 6.75 mₑ at 3° from a, 7.91 at 4° from the normal to the ac plane and 4600 normal to the ab plane, with a harmonic mean of 10.9. Their density-of-states mass, with all bands and valleys, is 6.66 mₑ. At the edge's own wavevector, the next band lies 0.22 eV higher. Among the states within 0.1 eV of the edge, that vertical distance falls to about 0.06 eV.", "Holes, whose edge lies at a point near k = (0.22, 0, −0.23): 10.1 mₑ along b, 96 at 9° from [10−1] and 300 at 29° from the normal to the bc plane, with a harmonic mean of 26.5. Their density-of-states mass, with all bands and valleys, is 14.6 mₑ. At the edge's own wavevector, the next band lies 0.02 eV lower. Among the states within 0.1 eV of the edge, that vertical distance falls to zero.", "The gap of these bands, 1.25 eV, is well under HSE06's with spin–orbit coupling, 2.17, so their edges may be other states than the real ones, or have other shapes.", "The remaining notes are on the crystal's structure and ground state.", "In our tests on crystals of molecules, so narrow a gap in r²SCAN+rVV10 was typically 25 to 40% narrower than HSE06's."], "on_the_method": {"known_error": "We have no test on crystals of molecules or on bands as narrow as its electrons' and holes', whose masses depend strongly on the functional, and whose real carriers often hop as small polarons."}}, "run_times": {"this_property": ["r²SCAN+rVV10 single point with band energies, 5 runs (78 atoms, 18 k-points): from 13 s (bands at 1 k-point) to 3.3 min (bands at 320 k-points) on 16 vCPUs (Intel Xeon), summing to 8.1 min.", "BoltzTraP2, band interpolation and Boltzmann transport (78 atoms, 6 bands, 129 irreducible k-points): 3 s on 4 vCPUs (Intel Xeon).", "Together these used 2.1 vCPU-hours."]}}